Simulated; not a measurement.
{"formula": "Sm2USe5", "space_group": "Pnma", "property": "refractive index and optical absorption", "method": {"name": "r²SCAN+rVV10 by independent particles, moved to HSE06's gap, without excitons, local fields, phonons or spin–orbit coupling", "program": "our DFT code", "known_error": "We have no test on magnets or with 4f electrons held in the core, and in our tests on 54 other crystals with direct gaps over 1.2 eV, it missed the refractive index measured below the gap by 3% on average."}, "notes": ["Spin–orbit coupling, which is left out, splits a partly filled f shell, and may change the gap and this spectrum markedly.", "The onsets share the error of HSE06's gap. We have no test on such magnets, and in our tests on four magnetic dioxides of actinides HSE06 missed the measured gap by 0.3 eV on average.", "The remaining notes are on the crystal's structure and ground state.", "Sm is calculated as trivalent, with its 4f electrons held in the core, so their moment and levels are left out. Its PAW file is pslibrary's, regenerated with an added f projector that was set by agreement with VASP.", "Sm's empty 4f level may really lie below the conduction band, and narrow the gap.", "A partly filled 5f shell has several states in r²SCAN, and a calculation can end in one that is up to 0.1 eV per atom above the lowest, with another gap and another ranking of the magnetic orders.", "The ground state's moments on uranium are the spins alone, without the orbital moments that spin–orbit coupling brings. The real moments on uranium, and their order, may be quite different, or they may vanish.", "r²SCAN puts the filled 5f levels of uranium too high and the empty ones too low, so the real gap may be much wider than r²SCAN's.", "r²SCAN+rVV10 can choose the wrong magnetic order, or give one to a crystal that really has none."], "caution": "Some of these results are doubtful; see the notes after them.", "structure": {"cell": {"a": 12.286, "b": 8.355, "c": 7.798}, "sites": [["Sm", "8d", 0.1788, 0.0019, 0.0188], ["U", "4c", 0.4893, 0.25, 0.0783], ["Se", "4c", 0.2165, 0.25, 0.2991], ["Se", "4c", 0.3166, 0.25, 0.8258], ["Se", "4c", 0.5, 0.25, 0.4613], ["Se", "8d", 0.0981, 0.0455, 0.6631]], "relaxed_in": "r²SCAN+rVV10", "starting_structure": "a calculated one from the Materials Project"}, "values": {"refractive_index_at_long_wavelengths": 2.9, "electronic_permittivity": 8.43, "refractive_index_at_589_nm": 3.26, "refractive_index_at_589_nm_by_polarisation": {"along a": 3.07, "along b": 3.54, "along c": 3.16}, "birefringence_at_long_wavelengths": 0.173, "birefringence_at_589_nm": 0.469, "abbe_number": null, "onset_of_direct_absorption_at_1_per_μm_eV": 1.47, "onset_above_band_gap_eV": 0.03, "onset_of_direct_absorption_at_10_per_μm_eV": 2.77, "direct_absorption_at_589_nm_per_μm": 3.5, "efficiency_of_an_ideal_solar_cell_0.5_μm_thick_by_direct_absorption_percent": 28.6}, "ground_state": {"method": "r²SCAN+rVV10", "program": "our DFT code", "energy_above_hull_meV_per_atom": 0, "magnetic_order_without_4f_moments": "antiferromagnetic", "kind_of_order_is_decided_in_this_method": false}, "notes_on_the_results": {"notes": ["Every transition is moved up by 1.17 eV, which makes the least direct gap 1.44 eV, as in HSE06. That is also its band gap.", "The transition across r²SCAN+rVV10's least direct gap, at Γ, is weak: its Kane energy 2|p|²/m is 0.02 eV, as a mean over polarisations (0.00 along a, 0.07 along b and 0.00 along c). The first transition at that point whose mean Kane energy is 1 eV or more lies 2.22 eV higher.", "Some polarisation reaches 1 per μm at 1.44 eV, and at 1.98 eV all of them do, a spread of 0.54 eV. By axis, it is first reached at 1.98 eV along a, 1.44 eV along b and 1.89 eV along c. In between, the strongest absorption falls back to 0.88 per μm, at 1.87 eV.", "Up to 8 eV, the mean ε₂, smoothed by 0.1 eV, has peaks of 1.4 at 1.6 eV, 1.6 at 2.3 eV and 11 at 6.2 eV.", "Light of 589 nm lies above the direct gap, so the index there is the real part of a complex one, which we haven't tested and which can change fast with the wavelength. The mean index rises by 0.1431 from 656 to 486 nm, for an Abbe number of 15.8, which doesn't count, since the crystal absorbs at or near those wavelengths.", "Sunlight (AM1.5G) offers 31.1 mA/cm² above the band gap of 1.44 eV, of which a film 500 nm thick on a mirror, with no reflection at its front, absorbs 27.2. With only the radiative loss of a perfect absorber with that gap, a film's efficiency would be 28.6%. That is as uncertain as the absorption near the edge.", "The shift exceeds the gap that it corrects, so the strength of the absorption near the edge is uncertain. Where that absorption is strong, the index is uncertain too, even at long wavelengths. In a magnet one shift for all transitions is crude, and those within an ion's own shell, which colour many such crystals, are missing. With uranium, spin–orbit coupling could lower the edge by anything from almost nothing to about 1.2 eV, and no value from this spectrum is corrected for that. If p, d or f levels of uranium form a band edge, spin–orbit coupling mixes them, which can brighten a weak or forbidden transition, though not one that parity forbids, and can shrink the spread between polarisations. The 4f electrons of Sm are held in the core, so every transition from or to them is missing, and the real crystal can absorb light below these onsets. r²SCAN+rVV10 misplaces the f levels of uranium, so the transitions from or to them are unreliable.", "The remaining notes are on the crystal's structure and ground state.", "The magnetic order is undecided, since the lowest states are too close to rank with confidence.", "The gap depends on the order: in r²SCAN+rVV10 and on the same k-points, another state, with a net moment of 2.0 μB per formula unit, has a gap that is 0.09 eV narrower.", "A further run in VASP shows that spin–orbit coupling may open, close or invert a gap in the ground state."]}, "run_times": {"this_property": ["Our DFT code, HSE06 single point with band energies, 2 runs (32 atoms, 8 k-points, bands at 4 k-points, spin-polarised): 22 to 27 min each on 32 vCPUs (AMD EPYC).", "Our DFT code, PBEsol+U single point, 2 runs (32 atoms, 4 k-points, spin-polarised): 49 to 96 s each on 4 vCPUs (AMD EPYC).", "Our DFT code, PBEsol+U search for the lowest filling of the orbitals (32 atoms, 4 k-points, spin-polarised, light settings): 2.6 min on 16 vCPUs (AMD EPYC).", "Our DFT code, r²SCAN+rVV10 single point with independent-particle optics, 2 runs (32 atoms, 75 k-points, spin-polarised): 5.9 min (1 k-point for the optics, 128 empty bands) and 1.9 h (233 empty bands, k·p interpolation between the k-points) on 16 vCPUs (AMD EPYC).", "Together these used 58 vCPU-hours."]}}